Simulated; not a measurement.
{"property": "XPS core-level shifts at a defect", "host": "SiGe, ordered as zinc blende (the real alloy is random)", "formula": "SiGe", "space_group": "F-43m", "defect": "an interstitial Ge", "symbol": "Ge_i(+2)", "charge": 2, "series": ["Core-level shifts of the host's atoms around native defects in SiGe, ordered as zinc blende (the real alloy is random)"], "method": "Every value is calculated by DFT, and not measured, in the plane-wave PAW program VASP 6.6.1. The cell has 216 sites, on a lattice from r²SCAN in our DFT code, with one mean-value k-point, a cutoff of 410 eV, a finer grid for the density than usual and the PAW files Ge_GW and Si_GW. The Ge that gets a hole has Ge_d_GW instead, whose d shell is in the valence, both with the hole and without, but not in the relaxation or the table of atoms. The start is the lowest state of this charge in an earlier search of many sites, shapes and spins, in r²SCAN and HSE06. Its relaxation is in the meta-GGA r²SCAN, as a closed shell. That state's bonds, charges and core levels are used to choose at most three atoms, within 5.5 Å of the defect. On that structure, r²SCAN, the screened hybrid HSE06 and the GGA PBEsol give each one's binding energy as the difference of two total energies (ΔSCF), without and with a whole core hole. Its electron leaves the cell, the valence electrons relax, and the atoms and the other core electrons are held. The hole has no spin, and there is no spin–orbit coupling. Such an energy holds a constant of the PAW file, so only its shift is given, from a reference in the same supercell. Our own code aligns each cell with the perfect one by its far atoms' core levels, and takes out the potential of a charged defect's images, as Kumagai and Oba's point charges (Phys. Rev. B 89, 195205) in the crystal's calculated static permittivity. Bader charges are from critic2, with the smooth valence density summed in the whole density's basins, so they can differ from all-electron ones. The warm-ups start from neutral atoms' density, which in a charged cell draws a harmless warning from VASP's mixer (BRMIX).", "definitions": "A positive shift is to a higher binding energy. It's that between two peaks of one sample, with one Fermi level, in the limit of few defects. A defect that moves the Fermi level also moves all the peaks together, which isn't counted. A charged defect's own potential is counted, with no screening by free carriers or by a nearby defect of the other sign. The initial-state part is from the Kohn–Sham core level in the ground state, and the screening part is the rest, which is negative where the electrons screen the hole better than at the reference. The final state is the one that an SCF with a closed shell reached, and there are no satellites, widths or intensities. Few atoms lie beside a dilute defect, so a shift doesn't show that its peak could be seen. A small v is a vacancy.", "lab_check": "This method missed its lab check, whose mark was a mean miss of 25%. On 36 shifts of a host's atom with one or two known bonds changed, r²SCAN's mean miss was 0.63 eV, or 56% of the measured shifts' mean size (59% in HSE06 and 52% in PBEsol). Of the 34 that were measured at 0.3 eV or more, it gave 33 the right sign and 1 almost no shift, but it gave the smaller shift of Si–H in silicon the wrong sign. All are lines of O, C, Si, Ge or As, so no metal's line was checked, and none was measured at a lone defect in a bulk crystal. They are of the same bond at a surface, at an interface or in a film, where its strain, screening and charge differ. Our shift was too large in 13 of the 14 where our defect was charged (mostly O–H), and too small in 15 of the 22 where it was neutral. On 6 shifts between two forms of a guest, mostly in heavily doped or implanted samples, r²SCAN's mean miss was 2.55 eV (89%), with every sign right. Most of that miss is from two shifts in SiO₂ between forms of opposite charge, which it made about 2.5 times too large.", "known_error": "In our tests in r²SCAN, a cell about twice as large moved 35 shifts at 16 charged defects by a mean 0.02 eV (1.5% of their mean size) and at most 0.08, and 12 shifts at 6 neutral ones by a mean 0.04 eV (6%) and at most 0.15, at a deep defect in silicon. A cutoff of 600 eV with harder PAW files for the light elements moved 20 shifts by a mean 0.01 eV (0.7%). Like atoms' core levels in the perfect cells differ by up to 0.04 eV, and mostly by under 0.01, so a shift of under 0.1 eV means little. Searching 47 defects again, with three times the random moves, found a state that was over 0.1 eV lower at 5 of their 154 stable charges (3%), all in oxides.", "notes": ["With one k-point, atoms that should be alike beside a deep defect in silicon can differ in their places and shifts, and the most shifted of them is the one given. This host's narrow gap probably gives it the same error.", "In our tests on a few gas molecules, the frozen core of this PAW file for Si made Si 2p shifts about 10% larger than all-electron ΔSCF's in PySCF with bonds to F or Cl, and about 20% with bonds to O."], "lines": [{"line": "Ge 2p", "atom": "Ge1", "which": "part of the defect itself, on no site of Ge's own or sharing one", "neighbours_in_r²SCAN": "4 Si at 2.52 to 2.53 Å and 6 Ge at 2.86 Å", "against": "the line of Ge in the perfect crystal", "shift_eV": {"r²SCAN": 1.51, "HSE06": 1.67, "PBEsol": 1.35}, "agreement_between_methods": "The three methods agree on the sign. They span 0.32 eV, or 21% of their mean size.", "parts_in_r²SCAN_eV": {"initial_state": 1.56, "screening": -0.05}, "alignment_and_images_included_in_r²SCAN_eV": 0.41, "reference_sites_in_r²SCAN": [{"neighbours": "4 Si at 2.40 Å", "Bader_charge_e": -0.35}]}, {"line": "Si 2p", "atom": "Si5", "which": "of the Si at and around the defect, the one with the largest initial-state shift, which is on or near a site of its own, 2.5 Å from the nearest part of the defect", "neighbours_in_r²SCAN": "5 Ge at 2.40 to 2.53 Å", "against": "the line of Si in the perfect crystal", "note": "With the hole the far atoms feel only part of the charge that they do of a hole in the perfect crystal (68% in r²SCAN). So some charge may have fallen towards that hole, or another final state may lie close by, and this shift is less sure.", "shift_eV": {"r²SCAN": 0.82, "HSE06": 0.84, "PBEsol": 0.76}, "agreement_between_methods": "The three methods agree on the sign. They span 0.08 eV, or 10% of their mean size.", "parts_in_r²SCAN_eV": {"initial_state": 0.91, "screening": -0.09}, "alignment_and_images_included_in_r²SCAN_eV": 0.41, "reference_sites_in_r²SCAN": [{"neighbours": "4 Ge at 2.40 Å", "Bader_charge_e": 0.35}]}], "structure_in_r²SCAN": {"shape": "One Ge lies between the sites, with 4 Si at 2.52 to 2.53 Å and 6 Ge at 2.86 Å.", "largest_force_eV_per_Å": 0.02, "triplet_above_the_closed_shell_at_this_structure_and_k_point_eV": 0.98, "nearest_and_most_shifted_atoms": {"columns": "atom, x, y and z (Å from the defect's middle), and initial-state shift (eV; Ge 2p and Si 2p) from its own site in the perfect crystal, or for one of the defect's own atoms from its reference. The initial-state shifts of Ge are rough here, with the d shell frozen, which has moved them by up to 0.6 eV, or more than their size", "rows": ["Ge1 0.000 0.000 0.000 +1.50", "Si2 -1.458 -1.455 -1.456 +0.91", "Si3 1.456 1.459 -1.456 +0.90", "Si4 -1.457 1.459 1.458 +0.90", "Si5 1.462 -1.459 1.463 +0.91", "Ge6 0.000 -2.860 0.002 +0.85", "Ge7 2.862 0.002 0.001 +0.85", "Ge8 -0.001 0.003 -2.863 +0.85", "Ge9 0.000 0.002 2.864 +0.85", "Ge10 -2.864 0.003 0.001 +0.85", "Ge11 -0.001 2.865 0.000 +0.85", "Si12 1.412 -4.188 -1.412 +0.48", "Si13 -1.413 -4.188 1.414 +0.48", "Si14 4.190 -1.410 -1.412 +0.48", "Si15 1.412 -1.409 -4.191 +0.48", "Si16 -1.413 -1.410 4.192 +0.48"]}, "primitive_cell_Å": ["2.7734 -2.7734 0.0000", "-2.7734 0.0000 -2.7734", "2.7734 2.7734 0.0000"], "supercell_matrix": [[3, 6, 3], [3, 0, 3], [3, 0, -3]], "nearest_image_Å": 16.6}, "run_times": ["r²SCAN relaxation in VASP, with core levels and a triplet's single point (217 atoms): 1,266 s on 16 vCPUs (AMD EPYC).", "r²SCAN relaxation of the perfect cell in VASP, with core levels (216 atoms): 697 s on 16 vCPUs (AMD EPYC).", "r²SCAN single point in VASP, and its Bader charges in critic2, 2 runs (216 to 217 atoms): 859 to 945 s each on 16 vCPUs (AMD EPYC).", "r²SCAN single points without a core hole and with each, in VASP, from a semilocal warm-up, 4 runs (216 to 217 atoms): 813 to 1,031 s each on 16 vCPUs (AMD EPYC, Intel Xeon).", "HSE06 single point without a core hole, in VASP, from a semilocal warm-up, 4 runs (216 to 217 atoms): 1,631 to 1,866 s each on 16 vCPUs (AMD EPYC, Intel Xeon).", "HSE06 single point with a core hole, in VASP, from a semilocal warm-up, 4 runs (216 to 217 atoms): 1,538 to 2,351 s each on 16 vCPUs (AMD EPYC).", "PBEsol single points without a core hole and with each, in VASP, from a semilocal warm-up, 4 runs (216 to 217 atoms): 280 to 642 s each on 16 vCPUs (AMD EPYC, Intel Xeon).", "PBEsol single point without a core hole, in VASP, from a semilocal warm-up (216 atoms): 227 s on 16 vCPUs (Intel Xeon)."]}